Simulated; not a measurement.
{"formula": "Ho5S7", "space_group": "C2/m", "property": "orbital make-up of the electronic states", "method": {"name": "r²SCAN, with Löwdin's projections of the states", "program": "our DFT code", "known_error": "In our tests on 61 crystals, our DFT code and VASP agreed within 0.05 eV on a centre and 1 point on a share nine times in ten, but another choice of orbitals often changes a share by 10 to 60% of itself, and typically moves a centre by 0.1 eV, or by 0.3 for an early metal's d and 0.7 for a metal's p."}, "notes": ["Our DFT code projects the states on free atoms' orbitals, made orthogonal by Löwdin's method, and our own script averages over energy, so counts and shares are approximate.", "A shell's centre is the mean energy of the middle 80% of its filled states, over all its element's atoms, and its marks are the means around their 10% and 90% points. Its count includes its share of the bonds, so a formally empty shell has one too.", "Energies are from the Fermi level, and states are counted down to −17 eV. A shell may have gaps between its marks, so its centre is a mean and needn't be a level. Weight in a distant band can pull a mark far out, and the centre too.", "Densities of states are of both spins, and are converged to about 5%, except beside narrow peaks and in dips. Those at the Fermi level are averaged over about 0.1 eV, so beside a steep edge they take in its tail.", "The rest of the states lies in shells that aren't named, such as most elements' outer s, or in no orbital, as between the atoms. Most metals' empty p shells aren't projected on, so their neighbours' counts and shares take in part of that weight.", "The d shell of Ho is wide enough to take in part of the neighbours' states, so its weight in the filled states and at the Fermi level can be too high.", "The remaining notes are on the crystal's structure and ground state.", "Ho is calculated as trivalent, with its 4f electrons held in the core, so their moment and levels are left out. Its PAW file is pslibrary's, regenerated with an added f projector that was set by agreement with VASP."], "structure": {"cell": {"a": 12.746, "b": 3.776, "c": 11.529, "beta": 104.6}, "sites": [["Ho", "2a", 0, 0, 0], ["Ho", "4i", 0.1117, 0, 0.4214], ["Ho", "4i", 0.2999, 0, 0.1876], ["S", "2d", 0, 0.5, 0.5], ["S", "4i", 0.0416, 0, 0.7851], ["S", "4i", 0.2592, 0, 0.6471], ["S", "4i", 0.3411, 0, 0.9486]], "relaxed_in": "r²SCAN", "starting_structure": "a calculated one from the Materials Project"}, "values": {"filled_shells": {"Ho 5d": {"electrons_per_atom": 1.9, "centre_eV": null, "lower_mark_eV": null, "upper_mark_eV": -2.1}, "S 3p": {"electrons_per_atom": 4.7, "centre_eV": -4.51, "lower_mark_eV": -6.0, "upper_mark_eV": -3.2}}, "states_at_the_fermi_level_per_eV_per_atom": 0.11, "mean_states_per_eV_per_atom_in_ranges_from_the_fermi_level": {"−1.5 to 0 eV": 0.056, "−0.3 to 0 eV": 0.11, "0 to 0.3 eV": 0.17, "0 to 1.5 eV": 0.41}, "shares_at_the_fermi_level_percent": {"Ho 5d": 83, "S 3p": 11, "the rest": 6}, "states_at_the_fermi_level_per_eV_per_atom_of_its_element": {"Ho 5d": 0.22, "S 3p": 0.02}}, "ground_state": {"method": "r²SCAN", "program": "our DFT code", "energy_above_hull_meV_per_atom": 3, "magnetic_order_without_4f_moments": "none"}, "notes_on_the_results": {"notes": ["Part of Ho 5d lies far down, among the s bands, which pull its lower mark down to −13.8 eV, and can pull its centre too, which comes out at −5.61 eV, so neither is given as a value.", "Within 1.5 eV of the Fermi level the density of states, per eV and atom and averaged over about 0.1 eV, is highest (0.71) at +1.40 eV. Unaveraged, it is under 0.002, as in a gap or a very light band, from about −2.33 to −1.13 eV."]}, "run_times": {"this_property": ["Our DFT code, r²SCAN single point with density of states (12 atoms, 400 k-points, 1,944-point k-mesh for the density of states): 55 s on 16 vCPUs (AMD EPYC)."]}}